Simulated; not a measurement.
{"formula": "TlAcUO6", "space_group": "P-31c", "property": "electric field gradients and quadrupole couplings", "method": {"name": "r²SCAN", "program": "dft", "known_error": "In our tests on 74 crystals, 83 quadrupole couplings of various elements lay typically 10% from the measured ones, and within 25% four times in five, though small ones can be far off."}, "notes": ["The gradients are for atoms at rest. Vzz is the tensor's principal value of largest size. A coupling is the size of eQVzz/h, for the isotope's tabulated quadrupole moment Q (Stone, IAEA, INDC(NDS)-0833, 2021). The gradients are calculated with harder PAW data than usual, which can change the gradients at elements other than U by about a tenth.", "Spin–orbit coupling is left out, which can move the gradients at and beside Tl and U. In our tests it moved some heavy elements' by next to nothing, and Bi's in Bi₂Se₃ by over half.", "The remaining notes are on the crystal's structure and ground state.", "Where empty 5f levels set the gap, that in r²SCAN can be far narrower than a hybrid functional's, and we haven't tested it against measurement.", "With spin–orbit coupling a gap in r²SCAN is usually too narrow, so it needn't be nearer the real one than the gap without."], "values": {"sites": {"Tl": {"Vzz_1e21_V_per_m2": 10.2, "asymmetry": 0.0}, "Ac": {"Vzz_1e21_V_per_m2": -10.3, "asymmetry": 0.0}, "U": {"Vzz_1e21_V_per_m2": 2.95, "asymmetry": 0.0, "Vzz_axis": "along c"}, "O": {"Vzz_1e21_V_per_m2": 4.22, "asymmetry": 0.57, "isotope": "17O", "quadrupole_coupling_size_MHz": 2.61, "highest_NQR_line_MHz": 0.743}}}, "structure": {"cell": {"a": 5.692, "c": 10.792}, "sites": [["Tl", "2c", "1/3", "2/3", 0.25], ["Ac", "2b", 0, 0, 0], ["U", "2d", "2/3", "1/3", 0.25], ["O", "12i", 0.024, 0.3686, 0.6404]], "relaxed_in": "r²SCAN", "starting_structure": "a calculated one from the Alexandria database"}, "ground_state": {"method": "r²SCAN", "program": "dft", "energy_above_hull_meV_per_atom": 54, "magnetic_order": "none"}, "run_times": {"this_property": ["r²SCAN single point with electric field gradients (18 atoms, 196 k-points, 800 eV cutoff): 2.2 min on 4 vCPUs (Intel Xeon)."]}}